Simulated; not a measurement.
{"formula": "Sr2CrTiO6", "space_group": "C2/m", "property": "refractive index and optical absorption", "method": {"name": "r²SCAN+U by independent particles, moved to HSE06's gap, without excitons, local fields, phonons or spin–orbit coupling", "program": "dft", "known_error": "We have no test on magnets, and in our tests on 54 other crystals with direct gaps over 1.2 eV, it missed the refractive index measured below the gap by 3% on average."}, "notes": ["HSE06 can hold up moments and open a false gap in a compound that is really a metal, as many with one d electron or a mixed valence are.", "The onsets share the error of HSE06's gap. In our tests on 44 magnetic insulators of 3d metals, HSE06 missed the measured gap, mostly an edge of absorption, by 0.7 eV on average, and was usually too wide.", "The remaining notes are on the crystal's structure and ground state.", "r²SCAN+U can choose the wrong magnetic order, or give one to a crystal that really has none.", "With a U, an order of the d orbitals can distort a crystal far more than it really does."], "caution": "Some of these results are doubtful; see the notes after them.", "values": {"refractive_index_at_long_wavelengths": 2.39, "electronic_permittivity": 5.72, "refractive_index_at_589_nm": 2.44, "refractive_index_at_589_nm_by_polarisation": {"nearly perpendicular to the bc plane": 2.3, "at 5° from c": 2.51, "along b": 2.52}, "abbe_number": null, "onset_of_direct_absorption_at_1_per_μm_eV": 1.6, "onset_above_band_gap_eV": 0.1, "onset_of_direct_absorption_at_10_per_μm_eV": 3.07, "direct_absorption_at_589_nm_per_μm": 2.3, "efficiency_of_an_ideal_solar_cell_0.5_μm_thick_by_direct_absorption_percent": 27.7}, "structure": {"cell": {"a": 9.513, "b": 5.437, "c": 5.437, "beta": 124.81}, "sites": [["Sr", "4i", 0.2499, 0, 0.7499], ["Cr", "2a", 0, 0, 0], ["Ti", "2d", 0, 0.5, 0.5], ["O", "4i", 0.2514, 0, 0.2467], ["O", "8j", 0.0025, 0.2453, 0.2478]], "relaxed_in": "r²SCAN+U (U = 1 eV on Cr and 1.4 eV on Ti)", "starting_structure": "a calculated one from the Alexandria database"}, "ground_state": {"method": "r²SCAN+U", "program": "dft", "energy_above_hull_meV_per_atom": 16, "magnetic_order": "antiferromagnetic"}, "notes_on_the_results": {"notes": ["Every transition is moved up by 1.26 eV, which makes the least direct gap 1.50 eV, as in HSE06. That is also its band gap.", "The transition across r²SCAN+U's least direct gap is forbidden or nearly so: its Kane energy 2|p|²/m is under 0.01 eV. The first transition at that point whose mean Kane energy is 1 eV or more lies 2.47 eV higher.", "The polarisations' onsets lie close together: their spread, from where one reaches 1 per μm to where all do, is 0.02 eV.", "Up to 8 eV, the mean ε₂, smoothed by 0.1 eV, has peaks of 1.6 at 1.7 eV, 2.9 at 3.4 eV, 5.1 at 4.5 eV and 9.3 at 5.9 eV.", "Light of 589 nm lies above the direct gap, so the index there is the real part of a complex one, which we haven't tested and which can change fast with the wavelength. The mean index rises by 0.1846 from 656 to 486 nm, for an Abbe number of 7.8, which doesn't count, since the crystal absorbs at or near those wavelengths.", "Sunlight (AM1.5G) offers 29.1 mA/cm² above the band gap of 1.50 eV, of which a film 500 nm thick on a mirror, with no reflection at its front, absorbs 25.2. With only the radiative loss of a perfect absorber with that gap, a film's efficiency would be 27.7%. That is as uncertain as the absorption near the edge.", "The shift exceeds the gap that it corrects, so the strength of the absorption near the edge is uncertain. Where that absorption is strong, the index is uncertain too, even at long wavelengths. In a magnet one shift for all transitions is crude, and those within an ion's own shell, which colour many such crystals, are missing.", "The remaining notes are on the crystal's structure and ground state.", "The crystal's structure is within 0.1 Å of space group Fm-3m.", "The crystal's relaxation began in space group Fm-3m with 10 atoms in the primitive cell, and didn't keep that symmetry.", "Against the structure on which the magnetic orders were first compared, the lowest one's relaxation strains the crystal by up to 1.1% and shifts atoms by up to 0.04 Å.", "In our tests on oxides of tetravalent or pentavalent Cr, so narrow a gap in r²SCAN with a U was typically a quarter of HSE06's. So it may be several times too narrow, though the only one that we could set against measurement was too wide."]}, "run_times": {"this_property": ["HSE06 single point with band energies (20 atoms, 32 k-points, bands at 1 k-point, spin-polarised): 56 s on 16 vCPUs (AMD EPYC).", "r²SCAN+U single point with independent-particle optics (20 atoms, 512 k-points, 176 bands, k·p interpolation between the k-points, spin-polarised): 2.4 min on 16 vCPUs (AMD EPYC).", "r²SCAN+U single point with independent-particle optics (20 atoms, 512 k-points, 1 k-point for the optics, 63 empty bands, spin-polarised): 69 s on 16 vCPUs (AMD EPYC).", "Together these used 71 vCPU-minutes."]}}